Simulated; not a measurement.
{"formula": "C14H8Cl2N4O2", "space_group": "C2/m", "property": "spin–orbit splittings at the band edges", "method": {"name": "r²SCAN with spin–orbit coupling", "program": "dft", "known_error": "In our tests on 11 semiconductors with no atom heavier than tellurium, r²SCAN's split-off energies were typically 5% under the measured ones (in Carrier and Wei, arXiv:cond-mat/0403409), while its gaps are usually too narrow, and its spin splittings have had only one test against measurement (Sakano et al., arXiv:1205.3005)."}, "notes": ["The bands, and so the gap, were made self-consistent with spin–orbit coupling, with no atom moved.", "The crystal has an inversion, which with time reversal keeps every level twofold, so no band's spins are split.", "Coordinates of k are in the reciprocal axes of the conventional cell.", "The remaining notes are on the crystal's structure and ground state.", "In a crystal of molecules, the gap in r²SCAN+rVV10 was typically 35 to 45% narrower than by G₀W₀ in our tests."], "values": {"r²SCAN_gap_without_the_coupling_eV": 3.74, "r²SCAN_gap_with_the_coupling_eV": 3.74, "valence_top_at": "near k = (0.17, 0.5, 0)", "conduction_bottom_at": "zone-boundary point k = (1, 0, 0)", "valence_spin_splitting_meV": 0, "valence_spin_splitting_coefficient_α_eV_Å": 0, "conduction_spin_splitting_meV": 0, "conduction_spin_splitting_coefficient_α_eV_Å": 0}, "structure": {"cell": {"a": 18.905, "b": 6.7, "c": 10.677, "beta": 92.76}, "sites": [["C", "4i", 0.03, 0, 0.2824], ["C", "4i", 0.0906, 0, 0.3622], ["C", "4i", 0.0956, 0, 0.112], ["C", "4i", 0.0946, 0, 0.7396], ["C", "4i", 0.1531, 0, 0.3011], ["C", "4i", 0.2235, 0, 0.8645], ["C", "4i", 0.3416, 0, 0.7241], ["C", "4i", 0.3469, 0, 0.8549], ["C", "4i", 0.4058, 0, 0.6673], ["C", "4i", 0.4662, 0, 0.8528], ["C", "8j", 0.1258, 0.1811, 0.7718], ["C", "8j", 0.1916, 0.1814, 0.8357], ["H", "4i", 0.0877, 0, 0.4629], ["H", "4i", 0.0972, 0, 0.0105], ["H", "4i", 0.2917, 0, 0.6704], ["H", "4i", 0.4829, 0, 0.0953], ["H", "8j", 0.0985, 0.3184, 0.7461], ["H", "8j", 0.2187, 0.3187, 0.8611], ["O", "4i", 0.0325, 0, 0.6632], ["O", "4i", 0.2904, 0, 0.9265], ["N", "4i", 0.0315, 0, 0.1584], ["N", "4i", 0.1576, 0, 0.1772], ["N", "4i", 0.4088, 0, 0.9197], ["N", "4i", 0.4685, 0, 0.7281], ["Cl", "4i", 0.2323, 0, 0.3901], ["Cl", "4i", 0.4056, 0, 0.5055]], "relaxed_in": "r²SCAN+rVV10", "starting_structure": "a measured one from the Crystallography Open Database"}, "ground_state": {"method": "r²SCAN+rVV10", "program": "dft", "energy_above_hull_meV_per_atom": 343, "magnetic_order": "none"}, "notes_on_the_results": {"notes": ["Without the coupling, neither edge is a threefold level that lies clear of the other bands, so no split-off energy is given.", "The remaining notes are on the crystal's structure and ground state.", "Its volume ends 6% smaller than in the measured structure from which it began. The calculation leaves out thermal and zero-point expansion."]}, "run_times": {"this_property": ["r²SCAN single point, 2 runs (60 atoms): 12 s (16 k-points) and 21 s (60 k-points) on 16 vCPUs (Intel Xeon).", "r²SCAN single point with band energies, 2 runs (60 atoms, 16 k-points): 11 s (bands at 15 k-points) and 45 s (bands at 48 k-points) on 16 vCPUs (Intel Xeon).", "r²SCAN+SOC single point with band energies (60 atoms, 16 k-points, with a search for the band edges over many further k-points): 49 s on 16 vCPUs (Intel Xeon).", "Together these used 37 vCPU-minutes."]}}